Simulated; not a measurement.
{"formula": "KLiZnP2O7", "space_group": "Pmc2_1", "property": "surface energy and band edges", "of": {"face": "(1 0 2)", "terminations": ["K, with O (out of KO) at 0.29 Å and O at 0.92 Å beneath it as cut", "K (out of KO), with O at 0.36 Å beneath it as cut"]}, "method": {"name": "r²SCAN on a slab", "program": "dft"}, "notes": ["The cut isn't flat, but goes round some atoms.", "The slab's two sides differ, so its energy and stress are their means, and any pair of numbers is in the order of the terminations.", "The slab is bare and stoichiometric. A learned potential (PET-OMat) chose its cut.", "The remaining notes are on the crystal's structure and ground state.", "The gap in r²SCAN is typically 20 to 30% too narrow, by our tests."], "caution": "Some of these results are doubtful; see the notes after them.", "values": {"mean_surface_energy_J_per_m2": null, "ionisation_energy_eV": null, "electron_affinity_eV": null}, "structure": {"cell": {"a": 12.424, "b": 5.054, "c": 10.24}, "sites": [["K", "2a", 0, 0.0097, 0], ["K", "2b", 0.5, 0.5075, 0.2757], ["Li", "4c", 0.2509, 0.4632, 0.9868], ["Zn", "4c", 0.2493, 0.0387, 0.2835], ["P", "4c", 0.1174, 0.4733, 0.7304], ["P", "4c", 0.3825, 0.0307, 0.5359], ["O", "2a", 0, 0.4493, 0.2879], ["O", "2b", 0.5, 0.0592, 0.9835], ["O", "4c", 0.1245, 0.172, 0.7423], ["O", "4c", 0.1265, 0.4252, 0.0934], ["O", "4c", 0.1951, 0.391, 0.3256], ["O", "4c", 0.3057, 0.1173, 0.9443], ["O", "4c", 0.3747, 0.078, 0.1749], ["O", "4c", 0.3735, 0.3259, 0.5269]], "relaxed_in": "r²SCAN", "starting_structure": "a calculated one from the Materials Project", "slab": {"atoms": 240, "thickness_A": 23.7, "surface_cell": {"a": 5.05, "b": 26.88, "gamma": 90.0}}}, "ground_state": {"method": "r²SCAN", "program": "dft", "energy_above_hull_meV_per_atom": 0, "magnetic_order": "none"}, "notes_on_the_results": {"notes": ["As cut, the slab has an electric field inside, from a polar cut or from charge that passes between its sides, and it wasn't relaxed. Another termination of this face needn't have one. Such a field tilts a slab's levels, and makes its energy depend on its thickness. So its figures are unreliable, and none is given as a value.", "The cut breaks 11.8 K–O (3.05 to 3.52 Å), 2.9 Li–O (1.90 to 1.94 Å) and 2.9 Zn–O (1.93 to 1.96 Å) bonds per nm², besides 2.9 K–O (3.49 to 3.57 Å) contacts, for the two new faces together."], "on_the_method": {"known_error": "None applies, since it gives no value."}}, "run_times": {"this_property": ["The learned potential PET-OMat, first guess at the structure, which DFT may not use (48 atoms): 11 s on 4 vCPUs (Intel Xeon).", "The learned potential PET-OMat, screening and relaxations of candidate slabs, 9 runs: from 9 s (at most 128 atoms) to 20 min (at most 200 atoms, 8 faces) on 16 vCPUs, summing to 63 min.", "r²SCAN single point, 17 runs: from 13 s (48 atoms, 28 k-points) to 20 min (192 atoms, 30 k-points, cell with vacuum) on 16 vCPUs, summing to 50 min.", "r²SCAN single point, 4 runs (48 atoms): from 50 s to 2.0 min (both of those: 24 k-points) on 4 vCPUs (Intel Xeon), summing to 4.6 min.", "r²SCAN relaxation in a fixed cell, 7 runs (cell with vacuum): from 57 s (144 atoms, 2 k-points, 10 steps) to 10 min (240 atoms, 4 k-points, 13 steps) on 16 vCPUs, summing to 28 min.", "r²SCAN single point with band energies, 3 runs (4 k-points, bands at 12 k-points, cell with vacuum): from 2.8 min (192 atoms) to 12 min (240 atoms) on 16 vCPUs, summing to 20 min.", "r²SCAN single point with band energies, 2 runs (48 atoms, bands at 1 k-point): 29 s (8 k-points) and 37 s (12 k-points) on 4 vCPUs (Intel Xeon).", "HSE06 single point with band energies (48 atoms, 8 k-points, bands at 1 k-point): 19 s on 16 vCPUs (AMD EPYC).", "HSE06 single point (144 atoms, 2 k-points, cell with vacuum): 4.2 min on 16 vCPUs (Intel Xeon).", "Together these used 45 vCPU-hours.", "These runs were for 7 cuts of its faces together."]}}